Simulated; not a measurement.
{"formula": "BiMg2VO6", "space_group": "Pnma", "property": "surface energy and band edges", "of": {"face": "(1 0 1)", "termination": "O, with Mg at 0.30 Å beneath it as cut"}, "method": {"name": "r²SCAN on a slab", "program": "dft"}, "notes": ["The slab is bare and stoichiometric. A learned potential (PET-OMat) chose its cut and starting positions, from which r²SCAN relaxed it.", "The values leave out spin–orbit coupling.", "The remaining notes are on the crystal's structure and ground state.", "With spin–orbit coupling a gap in r²SCAN is usually too narrow, so it needn't be nearer the real one than the gap without."], "caution": "Some of these results are doubtful; see the notes after them.", "values": {"surface_energy_J_per_m2": null, "ionisation_energy_eV": null, "electron_affinity_eV": null}, "structure": {"cell": {"a": 12.247, "b": 5.451, "c": 7.909}, "sites": [["Bi", "4c", 0.0924, 0.25, 0.0121], ["Mg", "4c", 0.4062, 0.25, 0.1871], ["Mg", "4c", 0.4157, 0.25, 0.8014], ["V", "4c", 0.1985, 0.25, 0.4802], ["O", "4c", 0.2587, 0.25, 0.2888], ["O", "4c", 0.2938, 0.25, 0.6341], ["O", "8d", 0.0069, 0.5028, 0.8298], ["O", "8d", 0.1173, 0.5087, 0.4932]], "relaxed_in": "r²SCAN", "starting_structure": "a calculated one from the Materials Project", "slab": {"atoms": 80, "thickness_A": 13.3, "surface_cell": {"a": 5.45, "b": 14.58, "gamma": 90.0}}}, "ground_state": {"method": "r²SCAN", "program": "dft", "energy_above_hull_meV_per_atom": 4, "magnetic_order": "none"}, "notes_on_the_results": {"notes": ["More than 3.5 Å below the face, neighbouring atoms move 0.9 Å against each other as the slab relaxes, so it may no longer be a piece of this crystal. So its figures are unreliable, and none is given as a value.", "The cut breaks 10.1 Mg–O (2.04 to 2.05 Å) bonds per nm², besides 2.5 Bi–O (2.99 Å) contacts, for the two new faces together.", "The remaining notes are on the crystal's structure and ground state.", "The ground state's band edges weren't searched for again with spin–orbit coupling, so its gap with that may be too wide.", "Without spin–orbit coupling, a wide gap in r²SCAN of an oxide of Bi is typically within about 10% of the measured edge of absorption."], "on_the_method": {"known_error": "None applies, since it gives no value."}}, "run_times": {"this_property": ["The learned potential PET-OMat, first guess at the structure, which DFT may not use (40 atoms): 17 s on 4 vCPUs (AMD EPYC).", "The learned potential PET-OMat, screening and relaxations of candidate slabs, 4 runs: from 4.5 min (at most 128 atoms, 1 face) to 19 min (at most 128 atoms, 12 faces) on 16 vCPUs, summing to 39 min.", "r²SCAN relaxation in a fixed cell, 5 runs (cell with vacuum): from 19 s (40 atoms, 9 k-points, 8 steps) to 98 s (200 atoms, 3 k-points, 8 steps) on 16 vCPUs, summing to 4.5 min.", "r²SCAN single point, 5 runs (cell with vacuum): from 25 s (80 atoms, 8 k-points) to 3.1 min (200 atoms, 4 k-points) on 16 vCPUs, summing to 5.2 min.", "r²SCAN single point, 5 runs (40 atoms): from 18 s (28 k-points) to 84 s (12 k-points, cell with vacuum) on 4 vCPUs, summing to 4.3 min.", "r²SCAN single point with band energies, 2 runs (cell with vacuum): 48 s (80 atoms, 12 k-points, bands at 22 k-points) and 2.7 min (200 atoms, 4 k-points, bands at 13 k-points) on 16 vCPUs (AMD EPYC).", "r²SCAN single point with band energies (40 atoms, 18 k-points, bands at 1 k-point): 13 s on 4 vCPUs (AMD EPYC).", "HSE06 single point with band energies (40 atoms, 18 k-points, bands at 2 k-points): 61 s on 16 vCPUs (Intel Xeon).", "HSE06 single point, 2 runs (cell with vacuum): 40 s (40 atoms, 6 k-points) and 4.1 min (120 atoms, 3 k-points) on 16 vCPUs (AMD EPYC).", "Together these used 16 vCPU-hours.", "These runs were for 3 cuts of its faces together."]}}